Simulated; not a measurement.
{"formula": "La6Ni2Al", "space_group": "Immm", "property": "plasma frequency and Fermi velocity", "method": {"name": "r²SCAN", "program": "The DFT code and BoltzTraP2 26.3.1", "known_error": "In our tests on 28 metals, its plasma frequencies missed the measured ones by 13% in the median and were mostly too high, most of all in the magnets Fe and FeSn, at 1.7 and 2.6 times the measured."}, "notes": ["BoltzTraP2 interpolated the bands from 3736 irreducible k-points. The sums over the Fermi surface are at 300 K, without spin–orbit coupling. The plasma frequency is Drude's, unscreened. All electrons are taken to have one mean free path λ, which isn't calculated. Correlations that make electrons heavier are left out."], "structure": {"cell": {"a": 9.487, "b": 10.358, "c": 10.634}, "sites": [["La", "8l", 0, 0.306, 0.2286], ["La", "8m", 0.1869, 0, 0.1647], ["La", "8n", 0.2977, 0.3301, 0], ["Ni", "4g", 0, 0.2228, 0], ["Ni", "4i", 0, 0, 0.3621], ["Al", "2b", 0, 0.5, 0.5], ["Al", "2d", 0.5, 0, 0.5]], "relaxed_in": "r²SCAN", "starting_structure": "a calculated one from the Alexandria database"}, "values": {"plasma_frequency_eV": 1.98, "rms_fermi_velocity_1e5_m_per_s": 2.38, "resistivity_times_mean_free_path_1e-16_ohm_m2": 32.1, "lowest_plasma_frequency_eV": 1.79, "highest_plasma_frequency_eV": 2.08, "resistivity_times_mean_free_path_along_best_axis_1e-16_ohm_m2": 29.4, "resistivity_times_mean_free_path_along_worst_axis_1e-16_ohm_m2": 36.3}, "ground_state": {"method": "r²SCAN", "program": "dft", "energy_above_hull_meV_per_atom": 10, "magnetic_order": "none"}, "notes_on_the_results": {"notes": ["The plasma frequency is 2.08 eV along a, 2.07 along c and 1.79 along b, with a root mean square of 1.98. On their own k-mesh, these sums have 0.77 states per eV and atom at the Fermi level.", "The resistivity times λ is 29.4 × 10⁻¹⁶ Ω m² along c, 31.3 along a and 36.3 along b, with a harmonic mean of 32.1."]}, "run_times": {"this_property": ["r²SCAN single point with band energies, 16 runs (18 atoms, 96 k-points): from 19 s (bands at 38 k-points) to 2.9 min (bands at 747 k-points) on 16 vCPUs, summing to 25 min.", "BoltzTraP2, band interpolation and Boltzmann transport, 5 runs (18 atoms): from 3 s (11 bands, 38 irreducible k-points) to 11 s (12 bands, 1,245 irreducible k-points) on 4 vCPUs (AMD EPYC), summing to 24 s.", "BoltzTraP2, band interpolation and Boltzmann transport (18 atoms, 12 bands, 3,736 irreducible k-points): 58 s on 32 vCPUs (AMD EPYC).", "Together these used 7.1 vCPU-hours."]}}